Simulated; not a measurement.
{"formula": "Ba2SnGeN", "space_group": "P2_1/m", "property": "electric field gradients and quadrupole couplings", "method": {"name": "r²SCAN+rVV10", "program": "dft", "known_error": "In our tests on 74 crystals, 83 quadrupole couplings of various elements lay typically 10% from the measured ones, and within 25% four times in five, though small ones can be far off."}, "notes": ["The gradients are for atoms at rest. Vzz is the tensor's principal value of largest size. A coupling is the size of eQVzz/h, for the isotope's tabulated quadrupole moment Q (Stone, IAEA, INDC(NDS)-0833, 2021). A site's number counts its element's sites in the structure's order.", "Spin–orbit coupling is left out, which can move the gradients at and beside Sn. In our tests it moved some heavy elements' by next to nothing, and Bi's in Bi₂Se₃ by over half."], "caution": "Some of these results are doubtful; see the notes after them.", "structure": {"cell": {"a": 7.212, "b": 4.304, "c": 9.904, "beta": 110.47}, "sites": [["Ba", "2e", 0.2089, 0.25, 0.4667], ["Ba", "2e", 0.2126, 0.25, 0.8673], ["Sn", "2e", 0.6854, 0.25, 0.8112], ["Ge", "2e", 0.5454, 0.25, 0.2807], ["N", "2e", 0.8194, 0.25, 0.3302]], "relaxed_in": "r²SCAN+rVV10", "starting_structure": "a calculated one from the Alexandria database"}, "values": {"sites": {"Ba1": {"Vzz_1e21_V_per_m2": -5.73, "asymmetry": 0.03, "isotope": "137Ba", "quadrupole_coupling_size_MHz": 32.7, "highest_NQR_line_MHz": 16.3}, "Ba2": {"Vzz_1e21_V_per_m2": -4.5, "asymmetry": 0.95, "isotope": "137Ba", "quadrupole_coupling_size_MHz": 25.7, "highest_NQR_line_MHz": 14.7}, "Sn": {"Vzz_1e21_V_per_m2": -17.5, "asymmetry": 0.81}, "Ge": {"Vzz_1e21_V_per_m2": -5.49, "asymmetry": 0.28, "isotope": "73Ge", "quadrupole_coupling_size_MHz": 26.0, "highest_NQR_line_MHz": 4.31}, "N": {"Vzz_1e21_V_per_m2": 3.61, "asymmetry": 0.5, "Vzz_axis": "towards a neighbouring Ge", "isotope": "14N", "quadrupole_coupling_size_MHz": 1.79, "highest_NQR_line_MHz": 1.56}}}, "ground_state": {"method": "r²SCAN+rVV10", "program": "dft", "energy_above_hull_meV_per_atom": 39, "magnetic_order": "none"}, "notes_on_the_results": {"notes": ["By Löwdin's projections, N's p orbital along the axis of Vzz holds 1.26 electrons, and the two across it 1.45 each on average. These counts move charge from anions to cations, so they compare only between sites with like neighbours, and to about 0.03 electron. In our tests an imbalance of under 0.2 electron followed the gradient poorly.", "At Ba1, Ba2, Sn and Ge, a coarser mesh of k-points may change the gradient by up to a quarter, or by 0.04 × 10²¹ V/m² where it is small.", "Where the asymmetry is near 1, Vzz's sign and axis say little."]}, "run_times": {"this_property": ["r²SCAN+rVV10 single point with electric field gradients, 2 runs (10 atoms): 25 s (700 k-points) and 39 s (1,344 k-points) on 16 vCPUs (AMD EPYC).", "r²SCAN+rVV10 single point (10 atoms, 320 k-points): 17 s on 16 vCPUs (AMD EPYC).", "Together these used 22 vCPU-minutes."]}}